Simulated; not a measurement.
{"formula": "Bi12SiO20", "space_group": "I23", "property": "an insulator's quasiparticle gap, as photoemission measures it", "method": {"name": "G₀W₀, starting from the crystal as relaxed in r²SCAN", "program": "dft", "settings": {"start": "HSE06"}, "as_run": ["G₀W₀ from HSE06, by the DFT code, on the structure that r²SCAN relaxed in the DFT code, with the screening's full dependence on frequency and without spin–orbit coupling or phonons."], "by_quantity": ["band gap, least direct gap: G₀W₀ from HSE06"], "in_general": "One step of many-body perturbation theory corrects a starting functional's band edges for screened exchange and correlation. Excitons, phonons and spin–orbit coupling, which usually lower absorption edges, are left out. Started from r²SCAN it averaged 0.1 eV above 24 simple solids' measured gaps, and started from HSE06 0.3, scattering by 0.2. From r²SCAN, shallow filled d levels left gaps too narrow, by 1.4 eV in CuCl and 0.5 in ZnO, probably partly because our basis is incomplete. The DFT code calculates the quasiparticle levels. Our own scripts extrapolate them in plane waves and k-points, interpolate the corrections onto the crystal's denser bands, and for heavy atoms may estimate spin–orbit coupling from its effect in r²SCAN."}, "notes": ["G₀W₀ from HSE06, by the DFT code, on the structure that r²SCAN relaxed in the DFT code, with the screening's full dependence on frequency and without spin–orbit coupling or phonons."], "values": {"band_gap_by_G₀W₀_from_HSE06_in_eV": 4.15, "least_direct_gap_by_G₀W₀_from_HSE06_in_eV": 4.47, "excess_of_the_least_direct_gap_over_the_band_gap_by_G₀W₀_from_HSE06_in_eV": 0.31}, "structure": {"cell": {"a": 10.147}, "sites": [["Bi", "24f", 0.0162, 0.1759, 0.3178], ["Si", "2a", 0, 0, 0], ["O", "8c", 0.1972, 0.1972, 0.1972], ["O", "8c", 0.4061, 0.4061, 0.4061], ["O", "24f", 0.0136, 0.3667, 0.7503]], "relaxed_in": "r²SCAN", "starting_structure": "a measured one from the Crystallography Open Database"}, "notes_on_the_results": {"notes": ["Band gap by G₀W₀: 4.15 eV, indirect, from Γ to H. The least direct gap is 4.47 eV, at a point near k = (0.6, 0, 0). Here k is in the reciprocal axes of the conventional cell.", "In HSE06, G₀W₀'s two edge states lie 3.61 eV apart. With bare exact exchange in place of HSE06's exchange and correlation they would lie 10.3 eV apart, so screening takes back 6.2 eV. The quasiparticles' weights Z are 0.78 at the top and 0.84 at the bottom.", "Convergence: 16 k-points, with the screening and the empty bands cut off at 100 eV, give an unconverged 3.70 eV. Extrapolating the mesh, from 8 and 16 points, changes that by 0.00 eV. Extrapolating the basis, by runs with harder PAW files and cutoffs of up to 260 eV on a coarser mesh, from r²SCAN, and by a remainder that is fitted to higher cutoffs in small cells, changes it by +0.45 eV. The numerical error is about ±0.10 eV, mostly from the basis.", "Spin–orbit coupling narrows r²SCAN's gap by 0.35 eV."], "on_the_method": {"caveats": ["The numerical error is about ±0.10 eV, mostly from the basis."], "uncertainty_of_the_calculation": {"band gap": "0.1 eV"}}}, "run_times": {"this_calculation": ["G₀W₀@HSE06 quasiparticle energies with their ground state (33 atoms, 2×2×2 k-mesh, 1,338 bands, 100 eV screening cutoff): 18 min on 16 vCPUs (AMD EPYC).", "G₀W₀@HSE06 quasiparticle energies with their ground state (33 atoms, 16 k-points, 1,338 bands, 100 eV screening cutoff): 11 min on 60 vCPUs (AMD EPYC).", "G₀W₀@r²SCAN quasiparticle energies with their ground state (33 atoms, 1 k-point, 1,338 bands, 100 eV screening cutoff): 3.8 min on 4 vCPUs (Intel Xeon).", "G₀W₀@r²SCAN quasiparticle energies with their ground state, 2 runs (33 atoms, 1 k-point): 53 s (1,476 bands, 105 eV screening cutoff) and 7.4 min (2,714 bands, 165 eV screening cutoff) on 16 vCPUs.", "G₀W₀@r²SCAN quasiparticle energies with their ground state (33 atoms, 1 k-point, 5,173 bands, 260 eV screening cutoff): 8.5 min on 60 vCPUs (AMD EPYC).", "r²SCAN single point with band energies, 2 runs (33 atoms, 3×3×3 k-mesh): 22 s (bands at 1 k-point) and 26 s (bands at 2 k-points) on 4 vCPUs (Intel Xeon).", "r²SCAN+SOC single point with band energies (33 atoms, 3×3×3 k-mesh, with a search for the band edges over many further k-points): 24 min on 16 vCPUs (Intel Xeon).", "Together these used 33 vCPU-hours."]}}